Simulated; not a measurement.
{"formula": "Dy2S3", "space_group": "Pnma", "property": "an insulator's optical gap, which is its quasiparticle gap less the exciton's binding", "method": {"name": "G₀W₀ with the Wannier–Mott model, starting from the crystal as relaxed in r²SCAN", "program": "dft", "as_run": ["Optical gap by G₀W₀, with the Wannier–Mott model in place of the Bethe–Salpeter equation, in the DFT code, from r²SCAN's states on its structure from r²SCAN. Spin–orbit coupling, phonons and the ions' screening are left out."], "by_quantity": ["optical gap: G₀W₀ and the Wannier–Mott model, for the lowest exciton, which may be dark or indirect; with the binding by the Wannier–Mott model"], "in_general": "The lowest singlet exciton's binding energy is taken off G₀W₀'s gap from r²SCAN, which copper can make 1 eV too low. Spin–orbit coupling, phonons and the ions' screening are left out. The result missed 45 measured optical gaps above 3 eV by 0.4 eV on average, against HSE06's 0.8. It was 0.3 eV too high in d⁰ and f⁰ oxides under 5 eV, probably partly because our basis is incomplete, and averaged 0.3 too low above 5 eV. The DFT code calculates the quasiparticle levels and solves the equation. Our own scripts extrapolate both in k-points and basis, subtract the binding from the gap, and use the Wannier–Mott formula for an exciton that is too wide.", "caveats": ["No parameter was fitted to measurement, but r²SCAN is G₀W₀'s usual start here because it came nearest to measured gaps in tests, which may have included this crystal.", "Our PAW files hold the 4f electrons of Dy in the core, as those of a trivalent ion, so its 4f moments and levels are left out unless a method treats that shell by name."]}, "notes": ["Optical gap by G₀W₀, with the Wannier–Mott model in place of the Bethe–Salpeter equation, in the DFT code, from r²SCAN's states on its structure from r²SCAN. Spin–orbit coupling, phonons and the ions' screening are left out.", "The 4f electrons of Dy are held in the core, so this is the gap between the other bands, and any 4f level inside it is missed. There is no harder PAW file with that core, so every run has the usual one for Dy."], "values": {"optical_gap_by_G₀W₀_and_the_Wannier–Mott_model_in_eV": "1.85 (with the binding by the Wannier–Mott model)", "energy_of_the_lowest_direct_exciton_by_G₀W₀_and_the_Wannier–Mott_model_in_eV": 1.9, "excess_of_the_least_direct_gap_over_the_band_gap_by_G₀W₀_before_the_exciton_in_eV": 0.05, "binding_energy_of_the_exciton_that_the_optical_gap_counts_in_eV": "0.06 (by the Wannier–Mott model)", "band_gap_by_G₀W₀_before_the_exciton_in_eV": 1.91, "is_found_to_have_a_dark_or_weak_lowest_exciton_with_no_bright_line_within_0.4_eV_(counted_as_no_if_its_brightness_isn't_calculated)": false}, "structure": {"cell": {"a": 7.303, "b": 3.876, "c": 15.158}, "sites": [["Dy", "4c", 0.1392, 0.25, 0.2049], ["Dy", "4c", 0.2661, 0.25, 0.9575], ["S", "4c", 0.0105, 0.25, 0.3927], ["S", "4c", 0.1521, 0.25, 0.7816], ["S", "4c", 0.377, 0.25, 0.5679]], "relaxed_in": "r²SCAN", "starting_structure": "a measured one from the Crystallography Open Database"}, "notes_on_the_results": {"notes": ["Band gap by G₀W₀: 1.91 eV, indirect, from a point near k = (0.4, 0, 0) to Γ. The least direct gap is 1.96 eV, at Γ. Other k-points, in another valley or along a flat band, lie so near an edge in energy that whether the gap is direct is too close to tell. Taken at face value, the valence band is 0.05 eV lower at Γ than at a point near k = (0.4, 0, 0). Here k is in the reciprocal axes of the conventional cell.", "The bands' curvature at r²SCAN's least direct gap suggests an exciton with a radius of 18 Å, too wide for the equation's k-meshes, so the equation wasn't tried. The Wannier–Mott model stands in, with r²SCAN's masses and an electronic permittivity of 7.25 by perturbation theory. It gives a binding energy of 0.06 eV. The exciton's brightness isn't calculated.", "Optical gap: 1.85 eV, with a numerical error of about 0.06 eV. The binding energy is taken off the band gap, which lies a little under the least direct one."], "on_the_method": {"caveats": ["The bands' curvature at r²SCAN's least direct gap suggests an exciton with a radius of 18 Å, too wide for the equation's k-meshes, so the equation wasn't tried. The Wannier–Mott model stands in, with r²SCAN's masses and an electronic permittivity of 7.25 by perturbation theory. It gives a binding energy of 0.06 eV."], "uncertainty_of_the_calculation": {"optical gap": "0.06 eV"}}}, "run_times": {"this_calculation": ["G₀W₀@r²SCAN quasiparticle energies with their ground state, 2 runs (20 atoms, 1,054 bands, 100 eV screening cutoff): 36 s (20 k-points) and 52 s (30 k-points) on 16 vCPUs (AMD EPYC).", "G₀W₀@r²SCAN quasiparticle energies with their ground state, 3 runs (20 atoms, 2 k-points): from 30 s (1,054 bands, 100 eV screening cutoff) to 3.0 min (2,145 bands, 165 eV screening cutoff) on 4 vCPUs (Intel Xeon), summing to 4.6 min.", "G₀W₀@r²SCAN quasiparticle energies with their ground state (20 atoms, 2 k-points, 4,165 bands, 260 eV screening cutoff): 40 s on 60 vCPUs (AMD EPYC).", "r²SCAN single point with band energies (20 atoms, 24 k-points, bands at 15 k-points): 32 s on 4 vCPUs (Intel Xeon).", "r²SCAN single point with band energies (20 atoms, 96 k-points, bands at 53 k-points): 19 s on 16 vCPUs (Intel Xeon).", "r²SCAN DFPT permittivity and Born charges with their ground state (20 atoms, 112 k-points, 448-point k-mesh for the field's response in a reduced basis): 3.6 min on 16 vCPUs (AMD EPYC).", "Together these used 2.5 vCPU-hours."]}}